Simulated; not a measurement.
{"formula": "Ba6Ag2Al", "space_group": "Fmmm", "property": "Bader charges", "method": {"name": "r²SCAN+rVV10, with Bader's analysis of the density", "program": "our DFT code", "known_error": "In our tests on over 100 crystals, our DFT code's and VASP's mean charges of an element differed by 0.01 e in the median, and by about 0.3 e at most, in perchlorates, where our DFT code's match a calculation with all the electrons."}, "notes": ["A Bader charge is not an oxidation state: in a salt it's usually smaller, and in an alloy it also counts how the atoms share the space.", "Our own script averages the atoms' charges, and gives any maximum of the density on a bond between two like atoms of a non-metal or metalloid to those atoms.", "Electrons between the atoms, as in an electride, count as an atom's unless the density has a maximum there."], "caution": "The crystal's structure or ground state is in some doubt; see the notes after the results.", "structure": {"cell": {"a": 5.851, "b": 15.304, "c": 17.473}, "sites": [["Ba", "8h", 0, 0.371, 0], ["Ba", "16m", 0, 0.125, 0.1683], ["Ag", "8i", 0, 0, 0.3387], ["Al", "4a", 0, 0, 0]], "relaxed_in": "r²SCAN+rVV10", "starting_structure": "a calculated one from the Alexandria database"}, "values": {"mean_charges_e": {"Ba": 0.77, "Ag": -1.48, "Al": -1.67}, "mean_basin_volumes_Å3": {"Ba": 42.1, "Ag": 44.7, "Al": 49.0}}, "ground_state": {"method": "r²SCAN+rVV10", "program": "our DFT code", "energy_above_hull_meV_per_atom": 17, "magnetic_order": "ferromagnetic", "kind_of_order_is_decided_in_this_method": false}, "notes_on_the_results": {"notes": ["The remaining notes are on the crystal's structure and ground state.", "The magnetic order is undecided, since no order with opposed spins was tried. DFT often gives a metal weak moments that the real one lacks, so this one's may not be real."]}, "run_times": {"this_property": ["Our DFT code, r²SCAN+rVV10 single point with Bader charges, 2 runs (9 atoms, 324 k-points, spin-polarised): 94 s to 1.9 min each on 16 vCPUs (AMD EPYC)."]}}